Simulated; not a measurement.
{"material": "amorphous B₀.₈Ge₀.₂O₁.₆ on Si", "family": "amorphous insulators on silicon, germanium and other cubic channels", "design": {"channel": "Si", "host": "B", "guest": "Ge", "share": 0.2, "nitrogen": 0}, "what": "one cell of amorphous B₀.₈Ge₀.₂O₁.₆", "formula": "B40Ge10O80", "method": "Quenched from the melt with the learned potential PET-MAD, which also gave the vibrations, and relaxed with its cell in r²SCAN (our DFT code). The gap with vibrations is from one snapshot, so its difference from the gap at rest is noisy. A gap is at Γ. It passes over one filled level for every 20 anions, and up to as many empty ones that are spread over fewer than ten atoms. The optical permittivity is from r²SCAN in VASP.", "check_against_measurements": {"summary": "This method failed its check, against internal photoemission from one group on 12 channels and photoemission from seven groups on silicon. Between channels, a change in the insulator's conduction edge over the channel's valence edge was 0.68 eV off (root mean square), where 0.5 was allowed and predicting no change gives 0.70. A change of insulator was 0.69 eV off for electrons, against 0.64, and 0.87 for holes, against 0.92. Without silica, both were about twice as far off as predicting no change. Against internal photoemission, the conduction edges of insulators other than silica lay 0.5 eV too low on silicon, on average, and 0.5 eV too high on germanium. Barriers for holes were 0.7 eV too high on average, and Al₂O₃'s and HfO₂'s on silicon 0.9 to 2.3 eV too high. Nine of the alloy channels weren't compared, SiGe among them. The channel's gap, which the barrier for electrons subtracts, is unchecked, as are the density, the permittivity and the bonds.", "properties": {}}, "caveats": ["By our own rule, a cell is partly crystallised if its cations' strongest Bragg peak is over half a perfect crystal's. Glassy ones have 0.15 to 0.4 of it, and some lie between.", "The hybrid's gaps of these glasses can miss those of real films by about 2 eV either way. Silica's is 9.9 eV against a measured 8.9 (Afanas'ev and Stesmans, 2000)."], "quench_ps": 13.8, "partly_crystallised": false, "density_g_cm3": 2.081, "optical_permittivity_zz": 2.084, "gap_ev": {"r2scan": 5.693, "hse06": 6.915, "dielectric_dependent_pbe0": 10.188, "dielectric_dependent_pbe0_with_vibrations": 9.533}, "cations": {"B": {"anions_around": 2.975, "median_bond_angstrom": 1.367}, "Ge": {"anions_around": 4.0, "median_bond_angstrom": 1.744}}, "largest_force_left_ev_angstrom": 0.041, "structure_from_learned_potential": {"lattice_angstrom": [[12.487, 0.0, 0.0], [0.0, 12.487, 0.0], [0.0, 0.0, 12.487]], "sites_fractional": [["O", 0.5856, 0.1711, 0.0733], ["B", 0.4909, 0.0575, 0.2643], ["B", 0.3329, 0.8637, 0.5546], ["O", 0.3772, 0.5168, 0.2219], ["O", 0.2159, 0.2598, 0.015], ["O", 0.0483, 0.1314, 0.2616], ["O", 0.0419, 0.4499, 0.8484], ["O", 0.2433, 0.81, 0.2622], ["B", 0.9004, 0.933, 0.1759], ["O", 0.247, 0.9792, 0.1741], ["B", 0.7421, 0.9251, 0.0567], ["O", 0.3292, 0.5662, 0.6294], ["O", 0.5682, 0.5113, 0.9854], ["Ge", 0.1415, 0.9411, 0.4702], ["O", 0.4865, 0.4206, 0.5475], ["O", 0.9033, 0.8306, 0.5822], ["O", 0.0389, 0.6604, 0.3182], ["O", 0.7136, 0.5918, 0.0819], ["B", 0.9899, 0.1213, 0.1694], ["O", 0.8264, 0.0311, 0.3637], ["O", 0.5419, 0.0183, 0.1775], ["O", 0.1513, 0.3524, 0.7305], ["Ge", 0.9276, 0.7378, 0.2793], ["O", 0.1411, 0.2277, 0.5919], ["O", 0.4758, 0.0794, 0.8798], ["B", 0.8359, 0.0223, 0.4605], ["O", 0.5283, 0.3883, 0.2734], ["O", 0.1182, 0.1218, 0.9204], ["B", 0.6667, 0.2396, 0.0478], ["B", 0.5556, 0.3351, 0.5494], ["B", 0.914, 0.8976, 0.8267], ["Ge", 0.5509, 0.7392, 0.8525], ["O", 0.6486, 0.3473, 0.0333], ["O", 0.5504, 0.0347, 0.4712], ["B", 0.1943, 0.3098, 0.6381], ["O", 0.1618, 0.9234, 0.0171], ["B", 0.9311, 0.4148, 0.4277], ["B", 0.4378, 0.5958, 0.2674], ["O", 0.223, 0.8665, 0.5577], ["B", 0.8357, 0.7833, 0.9503], ["O", 0.3861, 0.2413, 0.8206], ["O", 0.6985, 0.4722, 0.3075], ["B", 0.5662, 0.4023, 0.9867], ["B", 0.5988, 0.0301, 0.5688], ["B", 0.1092, 0.2156, 0.2966], ["O", 0.0603, 0.5808, 0.4925], ["O", 0.6079, 0.933, 0.6179], ["Ge", 0.1543, 0.3498, 0.1028], ["O", 0.4829, 0.1642, 0.2905], ["B", 0.2355, 0.9189, 0.2645], ["O", 0.8925, 0.7942, 0.8569], ["O", 0.8568, 0.7029, 0.0201], ["O", 0.8549, 0.3779, 0.1641], ["B", 0.2933, 0.7166, 0.2398], ["O", 0.6492, 0.6677, 0.9204], ["B", 0.8016, 0.6553, 0.1026], ["Ge", 0.5708, 0.2652, 0.323], ["B", 0.1273, 0.1701, 0.4999], ["B", 0.8758, 0.9244, 0.628], ["B", 0.0816, 0.4346, 0.7482], ["O", 0.67, 0.0045, 0.0421], ["B", 0.4341, 0.3378, 0.8434], ["O", 0.1538, 0.9038, 0.7972], ["O", 0.6391, 0.122, 0.6105], ["O", 0.2365, 0.4604, 0.1124], ["O", 0.3306, 0.8597, 0.8574], ["O", 0.2324, 0.7359, 0.7545], ["O", 0.3936, 0.6959, 0.2814], ["O", 0.938, 0.0302, 0.1433], ["B", 0.6449, 0.5891, 0.9967], ["B", 0.6159, 0.9113, 0.7251], ["O", 0.3046, 0.1143, 0.9363], ["O", 0.3509, 0.8944, 0.045], ["O", 0.4856, 0.3459, 0.9392], ["O", 0.7, 0.2457, 0.2713], ["B", 0.2537, 0.9334, 0.075], ["O", 0.5852, 0.2794, 0.4616], ["O", 0.2897, 0.3438, 0.5974], ["O", 0.1365, 0.2211, 0.4032], ["O", 0.7691, 0.2026, 0.0424], ["O", 0.6181, 0.9905, 0.7999], ["O", 0.1437, 0.2997, 0.2337], ["O", 0.0992, 0.0649, 0.5176], ["O", 0.5956, 0.3041, 0.648], ["O", 0.2074, 0.974, 0.3536], ["B", 0.5898, 0.478, 0.2908], ["O", 0.5415, 0.5764, 0.295], ["Ge", 0.8786, 0.2879, 0.0584], ["O", 0.4538, 0.6606, 0.789], ["B", 0.601, 0.0652, 0.0992], ["B", 0.569, 0.0842, 0.8226], ["O", 0.4911, 0.8189, 0.9514], ["O", 0.8436, 0.0117, 0.5646], ["B", 0.2104, 0.1685, 0.9573], ["O", 0.4267, 0.4221, 0.7747], ["O", 0.387, 0.9442, 0.5054], ["O", 0.9684, 0.9642, 0.8958], ["O", 0.3905, 0.7857, 0.6052], ["O", 0.4406, 0.984, 0.329], ["Ge", 0.7811, 0.361, 0.2809], ["B", 0.3915, 0.1491, 0.8809], ["B", 0.9366, 0.8182, 0.4774], ["O", 0.2415, 0.6406, 0.1785], ["B", 0.2827, 0.5379, 0.1714], ["O", 0.7969, 0.906, 0.1502], ["B", 0.0318, 0.5015, 0.5645], ["B", 0.4598, 0.9839, 0.4359], ["B", 0.001, 0.4008, 0.9364], ["O", 0.6056, 0.182, 0.7878], ["O", 0.9677, 0.8587, 0.2205], ["O", 0.971, 0.4155, 0.5301], ["Ge", 0.1053, 0.9823, 0.9045], ["B", 0.0216, 0.5792, 0.3887], ["O", 0.8358, 0.6619, 0.2059], ["O", 0.9049, 0.3474, 0.9331], ["B", 0.2372, 0.8328, 0.8055], ["O", 0.9595, 0.494, 0.3568], ["Ge", 0.3515, 0.6864, 0.6969], ["O", 0.7617, 0.8629, 0.9692], ["O", 0.6207, 0.8065, 0.7529], ["O", 0.8615, 0.3384, 0.3949], ["B", 0.6167, 0.202, 0.6803], ["Ge", 0.3838, 0.4383, 0.6424], ["O", 0.8726, 0.7633, 0.4082], ["O", 0.0607, 0.5082, 0.6688], ["O", 0.0304, 0.8617, 0.4432], ["B", 0.3894, 0.858, 0.9499], ["O", 0.986, 0.2069, 0.0999], ["O", 0.0456, 0.4086, 0.0371], ["O", 0.8782, 0.9428, 0.7338]]}, "structure_after_r2scan": {"lattice_angstrom": [[13.115, -0.007, -0.379], [-0.007, 12.226, -0.116], [-0.379, -0.116, 12.15]], "sites_fractional": [["O", 0.5877, 0.1738, 0.0824], ["B", 0.4984, 0.0702, 0.2823], ["B", 0.3349, 0.8553, 0.5417], ["O", 0.399, 0.5367, 0.1574], ["O", 0.1958, 0.2417, 0.0127], ["O", 0.0545, 0.1229, 0.2412], ["O", 0.0156, 0.4583, 0.8453], ["O", 0.234, 0.7919, 0.2719], ["B", 0.8969, 0.9357, 0.1544], ["O", 0.2896, 0.9468, 0.1738], ["B", 0.7268, 0.9238, 0.0511], ["O", 0.3139, 0.5458, 0.6177], ["O", 0.5657, 0.5119, 0.9689], ["Ge", 0.1515, 0.9413, 0.4558], ["O", 0.4535, 0.3883, 0.5528], ["O", 0.9195, 0.8623, 0.5703], ["O", 0.0327, 0.6685, 0.3127], ["O", 0.7143, 0.5877, 0.0654], ["B", 0.986, 0.1229, 0.1518], ["O", 0.8772, 0.1098, 0.4036], ["O", 0.5492, 0.0262, 0.198], ["O", 0.1327, 0.3618, 0.7391], ["Ge", 0.9266, 0.7454, 0.2664], ["O", 0.1029, 0.2386, 0.5898], ["O", 0.4551, 0.0662, 0.8918], ["B", 0.8856, 0.0842, 0.5001], ["O", 0.5266, 0.4104, 0.2881], ["O", 0.1162, 0.0707, 0.961], ["B", 0.6622, 0.2421, 0.0514], ["B", 0.5425, 0.3312, 0.5665], ["B", 0.9371, 0.8707, 0.8334], ["Ge", 0.5584, 0.7233, 0.8235], ["O", 0.6431, 0.3509, 0.0335], ["O", 0.5254, 0.0714, 0.5147], ["B", 0.1664, 0.3097, 0.6468], ["O", 0.2052, 0.8613, 0.0184], ["B", 0.9176, 0.439, 0.4419], ["B", 0.4468, 0.6123, 0.2275], ["O", 0.2303, 0.8546, 0.5357], ["B", 0.8108, 0.7856, 0.9339], ["O", 0.363, 0.2314, 0.8437], ["O", 0.6947, 0.4932, 0.2954], ["B", 0.559, 0.4027, 0.9863], ["B", 0.6068, 0.0483, 0.5843], ["B", 0.106, 0.2113, 0.289], ["O", 0.059, 0.6007, 0.4967], ["O", 0.6337, 0.9419, 0.6052], ["Ge", 0.1516, 0.3435, 0.0992], ["O", 0.4885, 0.18, 0.3047], ["B", 0.2453, 0.9027, 0.261], ["O", 0.8565, 0.8017, 0.8365], ["O", 0.843, 0.7072, 0.005], ["O", 0.8486, 0.3809, 0.1773], ["B", 0.2877, 0.7011, 0.2443], ["O", 0.6584, 0.6495, 0.8873], ["B", 0.7974, 0.6552, 0.0883], ["Ge", 0.5725, 0.2859, 0.3378], ["B", 0.1205, 0.1713, 0.5009], ["B", 0.9213, 0.9489, 0.6406], ["B", 0.0709, 0.4497, 0.7551], ["O", 0.6494, 0.9965, 0.0472], ["B", 0.4146, 0.3285, 0.8599], ["O", 0.1784, 0.8955, 0.7976], ["O", 0.6583, 0.132, 0.6387], ["O", 0.2547, 0.4326, 0.1108], ["O", 0.3557, 0.8524, 0.8397], ["O", 0.2487, 0.7269, 0.7408], ["O", 0.3921, 0.7003, 0.2646], ["O", 0.9286, 0.0347, 0.1196], ["B", 0.6478, 0.5821, 0.9748], ["B", 0.6071, 0.9046, 0.7048], ["O", 0.2923, 0.0921, 0.9494], ["O", 0.3876, 0.8755, 0.036], ["O", 0.475, 0.3421, 0.9543], ["O", 0.6906, 0.2619, 0.2812], ["B", 0.2942, 0.8966, 0.0731], ["O", 0.5975, 0.2997, 0.4804], ["O", 0.263, 0.322, 0.6116], ["O", 0.1265, 0.2162, 0.4003], ["O", 0.7606, 0.2066, 0.0422], ["O", 0.5636, 0.9729, 0.78], ["O", 0.1381, 0.3003, 0.2331], ["O", 0.1296, 0.0632, 0.5263], ["O", 0.5767, 0.3043, 0.6727], ["O", 0.2098, 0.9743, 0.3366], ["B", 0.5908, 0.4993, 0.2803], ["O", 0.5468, 0.5993, 0.2612], ["Ge", 0.8647, 0.2956, 0.063], ["O", 0.4631, 0.6413, 0.7585], ["B", 0.5972, 0.0661, 0.1112], ["B", 0.5356, 0.0697, 0.8251], ["O", 0.5108, 0.7973, 0.9333], ["O", 0.8977, 0.0538, 0.6028], ["B", 0.2001, 0.1378, 0.975], ["O", 0.4037, 0.4104, 0.7856], ["O", 0.3876, 0.9469, 0.517], ["O", 0.006, 0.8756, 0.9226], ["O", 0.3889, 0.7671, 0.5802], ["O", 0.4523, 0.997, 0.3482], ["Ge", 0.772, 0.3766, 0.2887], ["B", 0.3728, 0.1341, 0.8974], ["B", 0.9445, 0.8438, 0.4636], ["O", 0.238, 0.6103, 0.1987], ["B", 0.2944, 0.5258, 0.1555], ["O", 0.7945, 0.9121, 0.141], ["B", 0.0311, 0.5276, 0.5748], ["B", 0.455, 0.0022, 0.4595], ["B", 0.99, 0.4126, 0.9411], ["O", 0.5777, 0.1697, 0.805], ["O", 0.9648, 0.8611, 0.1969], ["O", 0.9619, 0.445, 0.5465], ["Ge", 0.1275, 0.9319, 0.923], ["B", 0.0152, 0.5933, 0.3907], ["O", 0.8349, 0.6636, 0.1948], ["O", 0.8933, 0.3695, 0.9466], ["B", 0.2598, 0.8252, 0.7955], ["O", 0.9471, 0.5102, 0.3635], ["Ge", 0.3532, 0.6707, 0.676], ["O", 0.7377, 0.8616, 0.9582], ["O", 0.6184, 0.7968, 0.7248], ["O", 0.8431, 0.3655, 0.4145], ["B", 0.6079, 0.2032, 0.7043], ["Ge", 0.3604, 0.4155, 0.6475], ["O", 0.8776, 0.7875, 0.3931], ["O", 0.0691, 0.5337, 0.6805], ["O", 0.035, 0.8779, 0.4261], ["B", 0.4165, 0.8432, 0.9346], ["O", 0.9739, 0.2173, 0.0931], ["O", 0.0539, 0.4182, 0.0347], ["O", 0.9468, 0.9416, 0.749]]}, "run_times": ["r²SCAN and HSE06 on the channel's crystal in our DFT code (8 atoms): 26 s on 16 vCPUs (Intel Xeon).", "melt, quench and vibrations of the glass with PET-MAD, 6 runs (130 atoms): 2,185 to 4,788 s each on 4 vCPUs (AMD EPYC, Intel Xeon).", "r²SCAN relaxation of the glass in our DFT code, 6 runs (130 atoms): 280 to 979 s each on 16 vCPUs (AMD EPYC, Intel Xeon).", "levels of the glass in our DFT code, once with HSE06 and twice with dielectric-dependent PBE0, 6 runs (130 atoms): 328 to 1,250 s each on 16 vCPUs (AMD EPYC, Intel Xeon).", "melt and quench of the insulator on the channel with PET-MAD, 10 runs (247 atoms): 1,044 to 1,626 s each on 16 vCPUs (AMD EPYC).", "r²SCAN relaxation of the stack in our DFT code, 10 runs (247 atoms): 166 to 711 s each on 16 vCPUs (AMD EPYC, Intel Xeon)."]}